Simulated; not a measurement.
{"material": "amorphous Si₅₁Ca₄₉ oxide", "nominal_atomic_percent": {"Ca": 19.52, "O": 60.16, "Si": 20.32}, "how_its_cells_were_made": "The learned potential PET-MAD-S 1.6 cooled 6 melts of about 98 atoms (starting temperature 3700 to 4000 K) at 82 to 87 K/ps, with its pressure corrected to DFT's, to 45% of their starting temperature, and then to 300 K in a few ps. VASP, in r²SCAN+rVV10 without spin, then relaxed each glass's atoms and volume at 0 K. Springs kept the hot anions from pairing. So fast a quench leaves more disorder than a real glass has, and the composition may really crystallise or unmix.", "cell": "Number 3 of 6. One cell's values scatter about the glass's.", "atoms_in_the_cell": {"Ca": 20, "O": 60, "Si": 20}, "structure": {"method": "A learned potential's quench, last relaxed in r²SCAN+rVV10 by our DFT code.", "cubic_cell_side_angstrom": 11.027, "positions_angstrom": {"Ca": [[1.18, 10.88, 1.65], [0.88, 5.49, 8.43], [1.76, 7.94, 10.63], [1.54, 5.79, 3.8], [9.34, 9.94, 11.03], [5.95, 10.21, 4.5], [4.58, 10.84, 1.31], [2.53, 9.14, 4.2], [3.94, 1.22, 6.86], [10.32, 3.44, 5.92], [6.83, 0.85, 9.55], [7.93, 7.67, 2.85], [6.59, 7.94, 9.78], [6.59, 2.48, 4.09], [6.07, 4.12, 7.45], [0.73, 4.74, 0.41], [9.48, 10.21, 4.7], [6.58, 4.85, 1.38], [0.81, 1.62, 9.71], [0.89, 9.98, 7.43]], "O": [[10.0, 8.22, 3.46], [0.02, 8.89, 1.01], [2.5, 5.68, 10.13], [7.51, 6.0, 6.74], [4.61, 8.94, 2.64], [8.49, 7.81, 0.28], [4.74, 0.47, 10.14], [5.92, 7.87, 7.44], [10.49, 10.76, 9.12], [4.32, 4.35, 0.55], [5.34, 6.0, 9.86], [7.89, 3.06, 6.03], [8.43, 2.66, 10.86], [6.22, 1.84, 7.56], [7.98, 9.89, 9.07], [10.07, 3.62, 1.69], [6.87, 8.04, 4.92], [5.34, 5.92, 5.65], [8.0, 10.04, 2.93], [10.09, 5.41, 7.18], [8.27, 5.3, 2.78], [1.59, 7.8, 2.65], [1.39, 3.83, 6.8], [3.1, 0.07, 2.95], [10.79, 1.23, 5.68], [1.5, 7.42, 5.48], [5.2, 10.36, 6.66], [8.4, 1.67, 2.31], [8.17, 4.28, 8.62], [2.5, 0.28, 8.6], [8.76, 5.2, 10.92], [2.89, 5.88, 7.19], [10.6, 4.63, 4.08], [4.02, 6.54, 3.4], [0.51, 10.69, 3.74], [9.69, 9.69, 6.88], [7.35, 10.97, 0.54], [10.68, 6.19, 1.97], [2.68, 10.08, 10.95], [2.19, 4.54, 2.05], [3.82, 2.39, 2.24], [1.88, 1.99, 4.14], [4.28, 9.23, 8.95], [10.46, 1.11, 0.68], [8.64, 1.04, 7.8], [7.5, 0.59, 5.38], [8.56, 6.85, 8.94], [10.6, 3.65, 9.66], [10.86, 6.63, 10.23], [6.06, 0.72, 2.72], [3.77, 7.08, 0.74], [4.01, 3.48, 7.21], [1.59, 7.89, 8.16], [2.11, 2.71, 0.18], [4.51, 1.6, 4.7], [3.26, 4.62, 4.93], [6.11, 6.94, 1.72], [3.59, 8.38, 6.46], [2.12, 10.94, 5.76], [5.59, 4.38, 3.46]], "Si": [[4.63, 7.43, 2.12], [7.57, 1.59, 6.65], [3.51, 10.6, 9.65], [8.68, 5.69, 7.79], [4.0, 5.75, 10.72], [3.37, 1.54, 3.58], [3.07, 3.46, 1.26], [9.28, 6.72, 10.45], [0.02, 7.88, 2.31], [9.18, 10.51, 8.14], [7.46, 0.27, 2.1], [2.87, 4.35, 6.53], [9.42, 2.22, 1.16], [1.04, 0.74, 4.85], [9.05, 3.89, 9.95], [4.62, 5.31, 4.29], [9.81, 4.95, 2.74], [2.34, 7.37, 6.82], [4.75, 9.04, 7.38], [6.45, 7.06, 6.09]]}}, "density": {"method": "The volume that VASP's r²SCAN+rVV10 gave after the learned potential's quench.", "known_error": "It was 4% from the measured density (root mean square) in 45 oxide glasses and dense films.", "g_per_cm3": 2.88}, "thermal_conductivity": {"method": "Calculated by the harmonic theory of Allen and Feldman, in r²SCAN+rVV10 without spin, by our plane-wave PAW DFT code. That relaxed the cell's atoms again at its volume, to 0.003 eV/Å, and found its force constants by perturbation theory, at 500 eV and Γ. They were interpolated to 4×4×4 wavevectors, with the long-ranged forces of the Born charges. A mode's diffusivity sums its couplings to the others by the heat flux, and we gave that sum's delta function a Gaussian's standard deviation of 1.2 meV, which is four spacings of the lower half of the modes. The modes have Bose–Einstein statistics, and the structure is frozen at every temperature. Anharmonicity, the long free paths of sound waves, any electrons' heat and a film's interfaces are left out.", "known_error": "It usually reads low, and it failed its check on films. For about 55 bulk oxide glasses at room temperature, it gave a median 0.8 of the measured value, and 0.65 to 1.1 for eight in ten. About a quarter of those were measured as diffusivities, which we multiplied by our own heat capacities. For 19 oxide and nitride films the median was 0.8 too, but that range was 0.5 to 1.6, and it predicted the changes between one laboratory's films no better than assuming none. In–Zn and In–Ga–Zn oxides read 0.45 to 0.75, and no oxide of Hf or Zr could be checked. Other temperatures are nearly unchecked, and the cold values can be much lower still, as Si₃N₄'s was at 100 K.", "at_300_k_w_per_m_k": 0.805, "along_x_y_and_z_at_300_k_w_per_m_k": [0.799, 0.81, 0.806], "by_temperature_w_per_m_k": {"100 K": 0.45, "150 K": 0.604, "200 K": 0.699, "250 K": 0.761, "300 K": 0.805, "400 K": 0.862, "500 K": 0.896, "600 K": 0.918}}, "dielectric_response": {"method": "Perturbation theory in r²SCAN+rVV10 by our DFT code, on a shifted 2×2×2 mesh, with the ions' part from the harmonic modes at Γ. One soft mode can dominate that part in a cell.", "known_error": "These weren't themselves checked against measurements. In 356 oxide cells both constants were a median 2% above those of a method in VASP, whose static constant erred by about 25% against measured oxides. That one was 1.6 to 1.8 times too high for five of nine films with much La or Zr, and only 0.4 to 0.6 of the four highest measured constants, those of Nb₂O₅, SrTa₂O₆, LaLuO₃ and a bismuth borate.", "electronic_dielectric_constant": 2.72, "static_dielectric_constant": 8.45, "mean_born_charges_e": {"Ca": 2.36, "O": -1.79, "Si": 3.02}}, "run_times": ["r²SCAN+rVV10 relaxation, perturbation theory with a field and Allen–Feldman sums in our DFT code (100 atoms): 417 s on 16 vCPUs (AMD EPYC)."]}